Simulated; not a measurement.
{"formula": "Cu2CdGeTe2S2", "space_group": "C2", "property": "Bader charges", "method": {"name": "r²SCAN, with Bader's analysis of the density", "program": "our DFT code", "known_error": "In our tests on over 100 crystals, our DFT code's and VASP's mean charges of an element differed by 0.01 e in the median, and by about 0.3 e at most, in perchlorates, where our DFT code's match a calculation with all the electrons."}, "notes": ["A Bader charge is not an oxidation state: in a salt it's usually smaller, and in an alloy it also counts how the atoms share the space.", "Our own script averages the atoms' charges, and gives any maximum of the density on a bond between two like atoms of a non-metal or metalloid to those atoms.", "The values leave out spin–orbit coupling.", "The remaining notes are on the crystal's structure and ground state.", "The ground state's two gaps alone don't show whether spin–orbit coupling has inverted the bands.", "r²SCAN puts Cu's and Ag's filled d levels too high, so such a compound's gap is typically 0.6 to 1.1 eV too narrow, and can close."], "structure": {"cell": {"a": 12.505, "b": 5.828, "c": 5.841, "beta": 116.09}, "sites": [["Cu", "4c", 0.2503, 0, 0.3033], ["Cd", "2a", 0, 0.4786, 0], ["Ge", "2b", 0, 0.0394, 0.5], ["Te", "4c", 0.1421, 0.7792, 0.8721], ["S", "4c", 0.1306, 0.2426, 0.3985]], "relaxed_in": "r²SCAN", "starting_structure": "a calculated one from the Open Quantum Materials Database"}, "values": {"mean_charges_e": {"Cu": 0.4, "Cd": 0.76, "Ge": 0.85, "Te": -0.37, "S": -0.84}, "mean_basin_volumes_Å3": {"Cu": 15.5, "Cd": 21.7, "Ge": 17.5, "Te": 35.3, "S": 25.2}}, "ground_state": {"method": "r²SCAN", "program": "our DFT code", "energy_above_hull_meV_per_atom": 41, "magnetic_order": "none"}, "run_times": {"this_property": ["Our DFT code, r²SCAN single point with Bader charges (8 atoms, 200 k-points): 32 s on 4 vCPUs (AMD EPYC)."]}}